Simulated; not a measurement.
{"defect": "one of the stack's own Si–Si bonds", "passivant": "F", "place": "1.9 Å into the Si from interface 1, Si(001) under SiO₂", "stack": "SiO₂ on Si(001) (model 2)", "model": "The clean cell has 257 atoms and is 12.2 × 12.2 Å in the plane. It repeats 18 Å of Si and 12 Å of amorphous SiO₂, with no vacuum. In the plane the Si has r²SCAN's lattice constant (a = 5.444 Å). The film is one small, fully bonded network of about 2.2 g/cm³, which stands in for the glass. The channel's atoms with one, two and three bonds to O number 5, 4 and 3 at interface 1, and 3, 4 and 5 at interface 2. The cell is one of 48 networks that were annealed by switching bonds under a model of springs, with six H atoms on chosen sorts of site. The learned potential PET-MAD relaxed the lowest, and r²SCAN chose among eight for a low energy, a clean gap, a small field in the channel and a usual density. The cell was aged until 47 anneals and pushes with PET-MAD proposed nothing that r²SCAN put 0.01 eV lower. r²SCAN then relaxed its atoms and its period. A real interface has many local structures, and this is only one.", "method": "Plane-wave PAW DFT in our DFT code, with waves that fade out about a cutoff of 510 eV and end at 561, the one k-point (¼, ¼, ¼) and 0.01 eV of Gaussian smearing. The meta-GGA r²SCAN and the screened hybrid HSE06 each relaxed all the atoms, at a fixed lattice. The learned potential PET-MAD, which knows no charge, relaxed 44 starts of the bare defect and 50 with the passivant, and proposed their forms. Rough neutral single points, and then the relaxed states' orbitals, suggested which charges could be stable with the Fermi level between about -1.6 and 2.7 eV on HSE06's scale below. No charge past ±4 was tried, nor past ±2 in a cell that differs from the clean one only by an O atom or an added H. r²SCAN relaxed the likeliest forms, and any that were built by rule, with the charge +2, +1 or 0 when bare and +3, +2, +1, 0 or −1 with the passivant. In each charge that the bare defect or the passivated one held, it also relaxed any new form among the lowest two that another learned potential found from those forms and 32 or more distortions. For the bare and the passivated defect that search had two rounds, whose starts and forms are counted together, repeats included. The second had more and other distortions, and handed up to twice as many forms to r²SCAN. HSE06 relaxed the lowest of them, and further starts. Each charge's lowest state was then solved again with a free spin and a search for lower electronic states. A charge counts only if it stays at the defect, and its periodic images are removed by this study's own solution of Komsa and Pasquarello's model for layered dielectrics. The single points are only of the charges that HSE06 holds. So small a cell can't show a shallow level. A layer's band edges are calculated apart, in the same functional on a k-mesh, and lined up by the potential at its inner atoms. They are the bulk material's, and lack a thin layer's confinement, though a monolayer's are those of the lone sheet. A crystal's have r²SCAN's shift from spin–orbit coupling, which nothing else has, and a glass's lie in the tails of its bands. No energy has vibrations or temperature.", "known_errors": "Against 10 measured activation energies of H₂'s reaction with dangling bonds and of the H's loss, with zero-point terms, HSE06 was 0.35 eV off on average (16% of their size). That missed our marks, but beat predicting no change between like cases. The others' mean misses were: HISS 0.36 eV (17%), r²SCAN 0.39 eV (18%). At the Si and Ge of a channel, its barriers counted from H₂ in the gas were on average 0.33 eV too low (21%), and its energies to free an H atom 0.48 eV too high (18%). Some of the measured barriers count from H₂ dissolved in the oxide, which could move that first error by 0.1 eV (6%) either way. Those are all in Si, SiGe, SiC or SiO₂, and no other material's, passivant's or step's energy was checked. r²SCAN's anharmonic X–H stretches were on average 2.6% from 12 measured ones, some of them on free surfaces. That failed our check, as it did no better between like cases than predicting no change. Against 10 measured levels of dangling bonds at Si and SiC under SiO₂, HSE06 was 0.58 eV off on average (28% of the gap). That failed our check, as it did no better between like cases than predicting no change. On Si its +1/0 levels were on average 0.31 eV too low (28%), and its 0/−1 levels 0.13 eV too high (12%). On SiC those of a C adatom over a second-layer C, which may not be the measured centre, were 2.01 eV too high (62%). Against 46 measured levels of main-group defects in bulk crystals, placed in the middle of such stacks' channels, HSE06 gave a value for 43, and was 0.13 eV off on average (7% of the gap). That missed our marks, but beat predicting no change between like cases. Against 24 measured levels of transition metals placed likewise, HSE06 was 0.18 eV off on average (13% of the gap). That passed our check. Against 9 measured levels in insulators, which are less surely assigned, HSE06 gave a value for 7, and was 0.54 eV off on average (8% of the insulator's calculated gap), mostly too low. That missed our marks, but beat predicting no change between like cases. Against 36 measured valence offsets at insulators, HSE06 was 0.73 eV off on average (36% of their size), mostly too low. That missed our marks, but beat predicting no change between like cases. HSE06's isotropic hyperfine couplings were a median of 22% from 9 measured ones. That missed our marks, but beat predicting no change between like cases. This stack's HSE06 barrier for holes from Si into amorphous SiO₂, as a mean over its interfaces, is 0.73 eV (16%) under the median of 4 laboratories' measurements. This stack's HSE06 barrier for electrons from the valence edge of Si into amorphous SiO₂, as a mean over its interfaces, is 0.51 eV (12%) under the median of 2 laboratories' measurements. A 4×4 k-mesh moved r²SCAN's formation energies of seven defects by up to 0.03 eV (about 1%) in a stack on Si that is 12 Å wide, and a Si vacancy's by 0.18 eV (about 5%) in one of 11 Å. The search for forms had one round unless the method says two, and it can miss a lower one, above all in a glass. After one round, a harder search put some charge over 0.1 eV lower in r²SCAN in 18 of 70 random defects, by 0.55 eV on average (19% of those formation energies) and up to 1.3. After two, a third round did so in 8 of 50 others, by 0.47 eV on average (23% of those formation energies) and up to 1.0. A state with fewer than two unpaired electrons had our DFT code's light search for lower electronic states, and its standard one lowered none of 180 such states. In 139 defects, VASP's r²SCAN levels on the same structures differed by 0.02 eV on average (0.8% of the first layer's HSE06 gap). In 69 cases, VASP's r²SCAN binding energy on the same structures differed by 0.03 eV on average (0.5%).", "notes": ["In HSE06's charge −1 the passivant has left the defect's own atoms, and bonds to Si127.", "In HSE06's charge −1 the named bond is still whole, and another has broken.", "The lone interstitial: In HSE06's charge +1 it brings the new bonds Si74–F258 and Si85–F258. In HSE06's charge −1 it brings the new bond Si54–F258.", "Bare: At a level outside the gap of Si, one of the two charges would in time give its carrier to those bands. It stays at the defect here, since this thin cell's gap is wider or its own atoms hold it.", "With the passivant: In HSE06's charge −1 the defect's rebonding has left Si116 short of a bond, about 4 Å away and 2.2 Å into the Si from interface 1, Si(001) under SiO₂. A carrier on such an atom counts as staying at the defect, but the place given and the model of the images don't follow it there. ", "The interstitial F that some binding energies count from isn't at the named place in every charge. In HSE06 its charge −1 lies 8.9 Å into the Si."], "conventions": "Edges, levels and orbitals count from each functional's own valence edge of Si, where that layer comes nearest to the bare defect, though a lone interstitial inside that layer counts from the edge at its own place. A built-in field makes that edge vary with depth, which moves any energy that changes the charge. A binding energy is what it takes to remove the passivant, and a reaction energy is negative where passivation gives energy off. An energy at an edge or at mid-gap has the Fermi level there in Si, and each defect in its lowest held charge. Atoms keep their numbers in the clean stack, added ones follow those, and z runs across the layers. Each near atom is at its periodic image nearest the defect, so a bond may cross the cell's edge. An IAO charge is an atom's charge in our DFT code's intrinsic atomic orbitals.", "band_edges_eV": {"HSE06": {"Si": {"valence": 0.0, "conduction": 1.13}, "amorphous SiO₂": {"valence": -3.76, "conduction": 3.71}}, "HISS": {"Si": {"valence": 0.0, "conduction": 1.41}, "amorphous SiO₂": {"valence": -4.24, "conduction": 4.3}}, "TASK": {"Si": {"valence": 0.0, "conduction": 1.0}, "amorphous SiO₂": {"valence": -3.48, "conduction": 5.02}}, "r²SCAN": {"Si": {"valence": 0.0, "conduction": 0.76}, "amorphous SiO₂": {"valence": -3.16, "conduction": 3.2}}, "G₀W₀ from HSE06, in the bulk crystal, on HSE06's scale, with no like correction to the defect's levels": {"known_error": "G₀W₀'s edges aren't shown to be better than the hybrids'. It has no vertex terms or vibrations, its gap of Si is 1.41 eV, or 26% over the 1.12 measured at room temperature, and a start from r²SCAN made seven crystals' gaps 6 to 15% narrower.", "Si": {"valence": -0.55, "conduction": 0.86}}}, "binding_energy_eV": {"against a free F atom": {"with both in charge +1": {"HSE06": 6.01, "HISS": 6.34, "r²SCAN": 6.2}, "with both in charge 0": {"HSE06": 3.61, "HISS": 3.75, "r²SCAN": 3.94}, "at the valence edge": {"HSE06": 4.67, "HISS": 5.02, "r²SCAN": 4.64}, "at mid-gap": {"HSE06": 4.11, "HISS": 4.31, "r²SCAN": 4.26}, "at the conduction edge": {"HSE06": 3.9, "HISS": 3.95, "r²SCAN": 4.1}}, "against interstitial F, as found at one place 7.2 Å into the Si": {"at the valence edge, where HSE06 gives that the charge +1": {"HSE06": 1.57, "r²SCAN": 1.58}, "at mid-gap, where HSE06 gives that the charge +1": {"HSE06": 1.57, "r²SCAN": 1.58}, "at the conduction edge, where HSE06 gives that the charge −1": {"HSE06": 1.21, "r²SCAN": 1.31}}}, "reaction_energy_at_mid-gap_eV": {"exchanging atoms with F₂ molecules": {"HSE06": -3.33, "HISS": -3.66, "r²SCAN": -3.41}, "from HF, giving off 1/2 H₂": {"HSE06": -0.43, "HISS": -0.62, "r²SCAN": -0.59}}, "effect on the gap of Si": {"bare, it is neutral across the gap; with the passivant, it has a deep level in the gap": ["HSE06", "HISS", "TASK", "r²SCAN"]}, "lowest_held_charges_as_the_Fermi_level_rises_through_that_gap": {"bare": {"HSE06": ["0"], "HISS": ["0"], "TASK": ["0"], "r²SCAN": ["0"]}, "passivated": {"HSE06": ["+1", "−1"], "HISS": ["+1", "−1"], "TASK": ["+1", "−1"], "r²SCAN": ["+1", "−1"]}}, "charge_transition_levels_eV": {"bare": {"+2/+1, which are never the lowest together in HSE06": {"HSE06": -0.16, "HISS": -0.09, "TASK": -0.33, "r²SCAN": -0.25}, "+2/0": {"HSE06": -0.75, "HISS": -0.71, "TASK": -1.04, "r²SCAN": -0.91}, "+1/0, which are never the lowest together in HSE06": {"HSE06": -1.34, "HISS": -1.33, "TASK": -1.75, "r²SCAN": -1.56}}, "passivated": {"+1/0, which are never the lowest together in HSE06": {"HSE06": 1.06, "HISS": 1.26, "TASK": 0.72, "r²SCAN": 0.7}, "+1/−1": {"HSE06": 0.95, "HISS": 1.24, "TASK": 0.66, "r²SCAN": 0.65}, "0/−1, which are never the lowest together in HSE06": {"HSE06": 0.84, "HISS": 1.21, "TASK": 0.6, "r²SCAN": 0.6}}}, "agreement_of_the_functionals": {"spread_of_the_binding_energy_at_mid-gap": "0.20 eV, or 5% of HSE06's binding energy", "all_give_the_reaction_with_the_elements_one_sign": true}, "bare_at_mid-gap_in_HSE06": [{"charge": "0", "net_spin_moment_mu_B": 0, "atoms": [{"atom": "Si5", "bonds_angstrom": {"O226": 1.615, "O238": 1.634, "Si111": 2.421, "Si120": 2.438}, "bond_angles_degrees": [102.6, 102.8, 105.8, 113.6, 114.5, 116.0], "iao_charge": 1.03, "iao_charge_in_the_clean_stack": 1.03}, {"atom": "Si120", "bonds_angstrom": {"O256": 1.694, "Si109": 2.358, "Si107": 2.374, "Si5": 2.438}, "bond_angles_degrees": [92.4, 106.6, 107.1, 109.7, 112.1, 128.1], "iao_charge": 0.48, "iao_charge_in_the_clean_stack": 0.48}], "distances_across_the_defect_angstrom": {"Si5–Si120": 2.44}, "largest_move_of_a_host_atom_angstrom": {"within 5 Å": 0.01, "beyond": 0.0}, "included_correction_for_periodic_images_eV": 0.0}], "passivated_in_HSE06": [{"charge": "0", "net_spin_moment_mu_B": 1, "atoms": [{"atom": "F258", "bonds_angstrom": {"Si5": 1.607}, "iao_charge": -0.55}, {"atom": "Si5", "bonds_angstrom": {"O226": 1.587, "O238": 1.606, "F258": 1.607, "Si111": 2.344}, "bond_angles_degrees": [99.8, 104.4, 106.7, 109.4, 116.5, 118.3], "iao_charge": 1.5, "iao_charge_in_the_clean_stack": 1.03}, {"atom": "Si120", "bonds_angstrom": {"O256": 1.666, "Si107": 2.376, "Si109": 2.378}, "bond_angles_degrees": [110.5, 110.9, 112.2], "iao_charge": 0.52, "iao_charge_in_the_clean_stack": 0.48}], "distances_across_the_defect_angstrom": {"Si5–Si120": 3.72}, "new_bonds_angstrom": {"Si5–F258": 1.61}, "broken_bonds_angstrom": {"Si5–Si120": 3.72}, "largest_move_of_a_host_atom_angstrom": {"within 5 Å": 1.11, "beyond": 0.15}, "hirshfeld_spins": {"Si120": 0.54}, "hyperfine_couplings_MHz": [{"atom": "Si120", "isotope": "Si-29", "isotropic": -493.0, "principal_values": [-622.4, -430.3, -426.4]}, {"atom": "O256", "isotope": "O-17", "isotropic": -46.8, "principal_values": [-61.2, -40.1, -39.2]}, {"atom": "Si107", "isotope": "Si-29", "isotropic": -36.0, "principal_values": [-50.0, -29.8, -28.2]}, {"atom": "Si96", "isotope": "Si-29", "isotropic": -32.1, "principal_values": [-38.4, -29.9, -28.1]}], "localised_orbitals": [{"eV": 0.02, "spin": "up", "filling": 1.0, "share_on_the_near_atoms": 0.66, "largest_shares": {"Si120": 0.36, "Si107": 0.07, "Si109": 0.06}}], "included_correction_for_periodic_images_eV": 0.0}, {"charge": "−1", "net_spin_moment_mu_B": 0, "atoms": [{"atom": "F258", "bonds_angstrom": {"Si127": 1.693}, "iao_charge": -0.59}, {"atom": "Si5", "bonds_angstrom": {"O226": 1.618, "O238": 1.625, "Si120": 2.4, "Si111": 2.432}, "bond_angles_degrees": [102.2, 106.2, 107.2, 108.6, 115.1, 116.2], "iao_charge": 1.03, "iao_charge_in_the_clean_stack": 1.03}, {"atom": "Si120", "bonds_angstrom": {"O256": 1.687, "Si107": 2.367, "Si109": 2.37, "Si5": 2.4}, "bond_angles_degrees": [91.3, 107.9, 107.9, 109.6, 112.5, 126.7], "iao_charge": 0.48, "iao_charge_in_the_clean_stack": 0.48}, {"atom": "Si116", "bonds_angstrom": {"Si105": 2.367, "Si126": 2.413, "Si103": 2.449}, "bond_angles_degrees": [99.3, 102.6, 108.1], "iao_charge": -0.16, "iao_charge_in_the_clean_stack": -0.04}, {"atom": "Si127", "bonds_angstrom": {"O254": 1.663, "F258": 1.693, "Si168": 2.405, "Si111": 2.444}, "bond_angles_degrees": [83.4, 89.3, 91.8, 114.5, 120.4, 124.9], "iao_charge": 0.95, "iao_charge_in_the_clean_stack": 0.61}], "distances_across_the_defect_angstrom": {"Si5–Si120": 2.4}, "new_bonds_angstrom": {"Si127–F258": 1.69}, "broken_bonds_angstrom": {"Si116–Si127": 2.74}, "largest_move_of_a_host_atom_angstrom": {"within 5 Å": 0.5, "beyond": 0.2}, "included_correction_for_periodic_images_eV": 0.08}], "higher_forms_with_the_passivant": {"charge +1": {"r²SCAN": [{"eV_higher": 0.51, "net_spin_moment_mu_B": 0, "new_bonds_angstrom": {"Si5–F258": 1.59}, "broken_bonds_angstrom": {"Si5–Si120": 3.72}}, {"eV_higher": 1.3, "net_spin_moment_mu_B": 0, "new_bonds_angstrom": {"Si127–F258": 1.63}, "broken_bonds_angstrom": {"Si116–Si127": 3.9}}, {"eV_higher": 2.39, "net_spin_moment_mu_B": 0, "new_bonds_angstrom": {"Si5–F258": 1.64}, "broken_bonds_angstrom": {"Si5–Si120": 3.38, "Si107–Si120": 4.32}}]}, "charge 0": {"r²SCAN": [{"eV_higher": 0.13, "net_spin_moment_mu_B": 1, "new_bonds_angstrom": {"Si5–F258": 1.61}, "broken_bonds_angstrom": {"Si5–Si120": 3.51}}, {"eV_higher": 0.33, "net_spin_moment_mu_B": 1, "new_bonds_angstrom": {"Si5–F258": 1.65}, "broken_bonds_angstrom": {"Si5–Si120": 3.64}}, {"eV_higher": 1.73, "net_spin_moment_mu_B": 1, "new_bonds_angstrom": {"Si5–F258": 1.63}, "broken_bonds_angstrom": {"Si5–Si120": 3.41, "Si107–Si120": 4.12}}]}, "charge −1": {"HSE06": [{"eV_higher": 0.12, "net_spin_moment_mu_B": 0, "new_bonds_angstrom": {"Si128–F258": 1.72}}], "r²SCAN": [{"eV_higher": 0.14, "net_spin_moment_mu_B": 0, "new_bonds_angstrom": {"Si128–F258": 1.73}}, {"eV_higher": 0.33, "net_spin_moment_mu_B": 0, "new_bonds_angstrom": {"Si5–F258": 1.62}, "broken_bonds_angstrom": {"Si5–Si120": 3.53}}, {"eV_higher": 0.81, "net_spin_moment_mu_B": 0, "new_bonds_angstrom": {"Si5–F258": 1.6}, "broken_bonds_angstrom": {"Si5–Si120": 4.04}}, {"eV_higher": 1.97, "net_spin_moment_mu_B": 0, "new_bonds_angstrom": {"Si5–F258": 1.63}, "broken_bonds_angstrom": {"Si5–Si120": 3.47, "Si107–Si120": 3.84}}]}}, "charges_tried_and_not_held_with_the_passivant": {"r²SCAN": {"+3": "a hole lay in the stack's own filled states, wholly or in part", "+2": "a hole lay in the stack's own filled states, wholly or in part"}}, "run_times": ["r²SCAN relaxation in our DFT code, 54 runs (257 to 258 atoms): 52 to 599 s each on 16 vCPUs (AMD EPYC, AMD EPYC 9755, Intel Xeon, Intel Xeon 6975P-C).", "search of the defect's forms with the learned potential PET-MAD, 6 runs (257 to 258 atoms): 235 to 544 s each on 16 vCPUs (AMD EPYC, Intel Xeon).", "r²SCAN single point with a search for lower states in our DFT code, 9 runs (257 to 258 atoms): 96 to 533 s each on 16 vCPUs (AMD EPYC, AMD EPYC 9755, Intel Xeon 6975P-C).", "r²SCAN rough single points on the proposed forms in our DFT code, 10 runs (257 to 258 atoms): 23 to 109 s each on 16 vCPUs (AMD EPYC, Intel Xeon).", "relaxations with a learned potential, and not DFT, 16 runs (257 to 258 atoms): 4 to 14 s each on one shared H100.", "HSE06 relaxation in our DFT code, 2 runs (257 atoms): 20 to 22 s each on one H200.", "HSE06 single point with a search for lower states in our DFT code, 2 runs (257 atoms): 31 to 37 s each on one H200.", "HSE06 relaxation in our DFT code, 10 runs (257 to 258 atoms): 242 to 731 s each on 16 vCPUs (AMD EPYC, Intel Xeon).", "HSE06 single point with a search for lower states in our DFT code, 8 runs (257 to 258 atoms): 447 to 676 s each on 32 vCPUs (AMD EPYC).", "HISS single point with a search for lower states in our DFT code, 3 runs (257 atoms): 46 to 57 s each on one H200.", "HISS single point with a search for lower states in our DFT code (257 atoms): 55 s on one H100.", "TASK single point with a search for lower states in our DFT code, 7 runs (257 to 258 atoms): 110 to 501 s each on 16 vCPUs (AMD EPYC, AMD EPYC 9755, Intel Xeon).", "HISS single point with a search for lower states in our DFT code, 3 runs (258 atoms): 520 to 728 s each on 32 vCPUs (AMD EPYC)."]}